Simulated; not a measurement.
{"formula": "Co2SnP", "space_group": "Pmmn", "property": "optical response and colour of a metal", "method": {"name": "r²SCAN", "program": "dft", "known_error": "In our tests on 21 metals, its reflectance near 633 nm missed the measured one by 4 percentage points in the median, but by 19 to 28 in copper, TiN and AuAl₂, and in an earlier test by 38 in VN."}, "notes": ["The spectrum is that of independent particles, without local fields or spin–orbit coupling. The free electrons' damping isn't calculated, but taken as 0.1 eV. The transitions between bands are smeared by 0.1 eV, and their lifetimes, which would smooth peaks and dips, are left out.", "A reflectance is a flat surface's at normal incidence, and the colour is that of its mirror reflection in daylight. They and ε are means over polarisations. The film is free-standing and has that mean ε, and the sunlight is AM1.5G. The sphere is far smaller than the wavelength, and a value for a range is a mean over photon energy. The dip is the lowest clear local minimum from 390 to 750 nm, and its place is only rough.", "The lowest plasmon is taken as the first energy at which ε₁ rises through zero with an ε₂ under 2, or under 5 if that zero is sharp. The strongest peak of energy loss can lie far higher. Over 8 eV ε₁ often grazes zero, so the plasmon can be many eV wide, and another zero could have counted. Its energy hasn't been tested against measurement.", "The remaining notes are on the crystal's structure and ground state.", "r²SCAN puts the magnetic metals Cr, Fe and Co too low in energy beside many of their compounds, so one that has been made can seem unstable, most of all where that element is among its competing phases. r²SCAN puts grey tin, the reference for Sn, about 0.1 eV per atom too far below white tin, the metal (against the real difference in Mehl et al., arXiv:2010.07168). So a metal's formation energy can be about 0.1 eV too high for each Sn atom, as our fit to measured intermetallics also finds, with a wide scatter. That changes its energy above the hull only where elemental Sn is a competing phase."], "structure": {"origin_choice": 2, "cell": {"a": 3.513, "b": 5.218, "c": 6.012}, "sites": [["Co", "4e", 0.25, 0.008, 0.1803], ["Sn", "2a", 0.25, 0.25, 0.5773], ["P", "2b", 0.25, 0.75, 0.898]], "relaxed_in": "r²SCAN", "starting_structure": "a calculated one from the Alexandria database"}, "values": {"unscreened_plasma_energy_of_free_electrons_eV": 4.11, "least_unscreened_plasma_energy_over_polarisations_eV": 3.65, "polarisation_of_plasmon_and_onset": "along a", "lowest_plasmon_eV": 19.46, "interband_onset_eV": null, "reflectance_percent": {"450 nm": 41, "550 nm": 45, "633 nm": 51, "650 nm": 52}, "permittivity_at_633_nm": {"ε1": 0.87, "ε2": 17}, "dip_in_reflectance": {"wavelength_nm": 440, "reflectance_percent": 41}, "interband_ε2": {"0.5 eV": 18, "0.75 eV": 28, "1 eV": 33, "1.25 eV": 28, "1.5 eV": 25, "2 eV": 16, "3 eV": 15, "5 eV": 13}, "colour_CIELAB": {"L*": 74, "a*": 4, "b*": 5, "C*": 6}, "sunlight_absorbed_by_an_opaque_piece_percent": 47, "daylight_through_a_10_nm_film_percent": 32, "width_of_hyperbolic_range_eV": 0.0, "absorption_of_a_small_sphere_in_water_um2_per_um3": {"400 to 700 nm": 14, "700 to 1350 nm": 4.3}, "mean_interband_ε2_from_800_to_2500_nm": 28}, "ground_state": {"method": "r²SCAN", "program": "dft", "energy_above_hull_meV_per_atom": 45, "magnetic_order": "none"}, "notes_on_the_results": {"notes": ["The free electrons' plasma energy is 4.11 eV (4.9 along a, 3.6 along b and 3.7 along c). The plasmon is given for light polarised along a, where the crystal conducts best. That polarisation's ε₁ first rises through zero at 0.67 eV, but with an ε₂ of 51 that is too damped to count as a plasmon. The lowest zero that is sharp, or has little loss, is the plasmon at 19.46 eV.", "Up to 8 eV, the mean ε₂ of the transitions between bands has local peaks of 33 at 1.0 eV and 17 at 4.0 eV. For light polarised along a, the ε₂ of the transitions between bands is already over 1 at 0.3 eV, the lowest energy that is looked at, so no onset is given. A clear window, in which it stays under 1 just above the plasmon, is looked for only where the plasmon lies under 5 eV.", "At 633 nm, by axis, ε is −3.3 + 14i along a, 8.9 + 15i along b and −3.0 + 21i along c. Depending on the polarisation, it reflects 53% along a, 43% along b and 57% along c, a contrast of 14 points.", "The absorption of a small sphere of it in water has no strong, clear peak between 0.5 and 5 eV, but rises to 41 μm² per μm³ by 5 eV. The sphere's plasmon needs ε₁ near −3.5 and a small ε₂.", "From 1.02 eV to 2.36 eV, ε₁ is negative for one polarisation and positive for another, and that is the widest of several such stretches. But to count as hyperbolic it has to be larger in size than ε₂ in both, and no such range is 0.05 eV wide. Within that stretch it comes nearest at 1.56 eV, where ε is −13 + 22i along a, 14 + 20i along b and 1.4 + 30i along c."]}, "run_times": {"this_property": ["r²SCAN single point with independent-particle optics (8 atoms, 540 k-points, 270-point k-mesh for the optics, 109 bands, k·p interpolation between the k-points): 66 s on 4 vCPUs (AMD EPYC)."]}}